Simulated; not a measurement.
{"property": "capture of carriers at a defect's level", "host": "crystalline InGaZnO₄, with Ga and Zn ordered in rows", "formula": "InGaZnO4", "space_group": "P2/m", "defect": "a vacancy of In next to a vacancy of O", "symbol": "v_In–v_O", "level": "(0/-1)", "lies_on": "site 2 of In's 2 kinds (6 O at a mean 2.19 Å in the crystal) and site 4 of O's 4 kinds (3 In and 1 Zn at a mean 2.12 Å in the crystal)", "series": ["Capture at the levels of v_In–v_O in crystalline InGaZnO₄, with Ga and Zn ordered in rows", "Capture at the (0/-1) level of v_In in crystalline InGaZnO₄, with Ga and Zn ordered in rows, alone and with a neighbouring defect", "Capture at the (0/-1) level of v_O in crystalline InGaZnO₄, with Ga and Zn ordered in rows, alone and with a neighbouring defect"], "method": "Every value is calculated by DFT, and not measured, in our plane-wave PAW DFT code. Each is under its method's name: the screened hybrid HSE06; DD-r²SCAN, which is r²SCAN with a share of 1/ε∞ = 0.247 of unscreened exact exchange; the middle-range hybrid HISS; or plain r²SCAN, whose gap is too narrow. The cell has 168 sites, on r²SCAN's lattice, with one mean-value k-point and smooth cutoffs centred on 510 eV (HSE06 and HISS) and 540 eV (DD-r²SCAN and r²SCAN). Each charge's start came from a search of many sites, shapes and spins in r²SCAN and HSE06, on an earlier build. HSE06 relaxed those starts. To find two states that a downhill path joins, one charge's structure is then given the other charge and relaxed. Each method relaxed both states at those spins, and followed each along the line through the minima, with closed shells kept unpolarised. Lower electronic states were searched for at both minima's structures, and not at the other points. The points take a looser SCF tolerance than the default, which moved a test's energy by under 0.2 meV. Where the carrier leaves its orbital on the defect, the difference of the two curves is extended as a straight line. Levels have Kumagai and Oba's correction (Phys. Rev. B 89, 195205), and count from that method's own band edges. The ions beyond the cell are added, as a second vibration that a point charge displaces, to the relaxation energies, Huang–Rhys factors, light, barriers and cross-sections. Cross-sections follow Alkauskas, Yan and Van de Walle (Phys. Rev. B 90, 075202), on each method's anharmonic curves. All take HSE06's electron–phonon coupling with the bands within 26 meV of the edge, uncorrected for the cell's charge, and a point charge's Sommerfeld factor at HSE06's harmonic mean mass. That analysis is by our own code. There is no spin–orbit coupling, dispersion term, vibrational entropy or narrowing of the gap by vibrations.", "lab_check": {"result": "This kind missed most of the marks that were set before it was compared with measurements. Only its levels passed. The figures are HSE06's, mostly for Si, Ge and GaN, and no gate oxide or silicon nitride was checked.", "levels": "Passed in HSE06 and DD-r²SCAN, and missed in the other two. 55 of 57 were found, and missed by 0.13 eV on average (10% of the gap), and by up to 0.67. DD-r²SCAN's missed by 0.13, HISS's by 0.18 and r²SCAN's by 0.28. Differences within a host missed by 0.14 eV, which is 90% of their mean size, though those over 0.2 eV had the right sign in 93% of pairs. The only three in oxides (Ga₂O₃ and ZnO) were all about 0.4 eV too shallow (34 to 71% of their depth). HSE06's gaps of GaN and AlN are 8% too narrow, and the other hybrids' 5 to 16% too wide. Oxides' gaps may be further off.", "relaxation_energies": "Missed. 20 were too large by 0.17 eV on average (53% of the measured mean), as an offset and not a factor, and the other hybrids' were larger still. In GaN about 0.07 eV of that comes from how the measured ones are defined. Changes within a host were good to 28%, and those over 0.1 eV had the right sign in 96% of pairs. Ten phonon energies were 37% too low, largely as they leave out the ions beyond the cell.", "light": "Missed. All 16 energies were too low, by 0.45 eV on average (17%; DD-r²SCAN's missed by 12% and HISS's by 11%) and by up to 1.3 in ZnO, though changes over 0.2 eV within a host all had the right sign. Ten widths in GaN were within 11% on average, but their order was unreliable.", "cross_sections": "Missed badly. 30 of 44 got a value. The 16 that release under three times their relaxation energy were off by a median factor of 10, and by up to 10⁵. The other 14 were off by a median factor of about 6,000, and by up to 10¹⁰ or more, nearly all too low, as were all 7 at attractive centres.", "barriers": "Missed. The cross-sections' own had a value for only 11, which missed by 0.02 eV on average, or as much as their size. Of the 16 classical barriers on the curves, 8 were under 0.1 eV, and the rest were 0.12 to 2.3 eV. So a high barrier or a small cross-section here doesn't show that the real capture is slow."}, "known_error": "A random sample, of 69 levels of 25 defects, was repeated in HSE06 in a cell about twice as large, at one k-point. In gaps over 2 eV the levels moved by 0.3% of the gap on average, the relaxation energies by 1.5% of their mean and the barriers by 5% of theirs. In narrower gaps those were 1.3%, 7% and 27%, the last mostly in a few cases. Cross-sections typically moved under twofold, but at worst by over 10⁵ (in Ge). By the later, fuller set of those repeats, about one in nine distances between the minima, and one in seven Huang–Rhys factors, moved by 10% or more. Searching 26 crossings in all coordinates changed their barriers by about 20% of their mean, and lowered 5 by over 0.1 eV. In a small cell, VASP's HSE06 repeated 172 sums of the two relaxation energies to 0.3% of their mean in the wider gaps, and to 0.5% in the narrower. In one more it ended in another electronic state, and was 55% higher. A barrier that rests on an extended curve is rough. Searching 61 defects again, with three times the random moves, found a lower state at 7 of their 183 stable charges (4%).", "definitions": "Q is the mass-weighted distance along the straight line from the higher charge's minimum (x = 0) to the lower's (x = 1). A charge's relaxation energy is its energy at the other's structure above its own minimum. Its phonon energy is from the cell's curvature along Q about that minimum, and its Huang–Rhys factor counts the phonons in its relaxation. A barrier on the curves is the least classical energy at which the two states meet, with the carrier at its band's edge. Tunnelling or a crossing off the line can make a real activation energy far lower, and a repulsive centre's field adds to it. Marcus's is (released − λ)²/4λ, for the mean relaxation energy λ, where the two are within twofold. A capture is inverted if it releases more than the final charge's relaxation energy. Light's energies are vertical ones, between the level and that band's edge. They're given where they lie in the gap and both charges keep the carrier on the defect, and don't show that it glows. A width is at half height, for a Gaussian. It takes one vibration along the line for all those in the cell, and so is narrower than they would give wherever soft and stiff ones both take part. A cross-section is for direct capture by many phonons alone, into one final structure, and is the coefficient over √(3kT/m), with the density-of-states mass. It leaves out capture through excited or hydrogen-like states, other vibrations, Auger capture and light, so a real one can be far larger. The carrier is taken to be in its band, though many oxides trap holes by themselves. A host's atom between the sites, with an empty site beside it, has sometimes just swung aside by about 1 Å, with its bonds whole. A small v is a vacancy.", "band_gap_eV": {"HSE06": 3.02, "DD-r²SCAN": 4.08, "HISS": 4.04, "r²SCAN": 1.79}, "level_above_valence_band_eV": {"HSE06": 1.11, "DD-r²SCAN": 1.79, "HISS": 1.7, "r²SCAN": 0.31}, "distance_between_the_minima_u½Å": {"HSE06": 2.95, "DD-r²SCAN": 3.04, "HISS": 3.13, "r²SCAN": 1.63}, "longest_move_of_an_atom_Å": {"HSE06": 0.18, "DD-r²SCAN": 0.19, "HISS": 0.2, "r²SCAN": 0.1}, "part_of_each_relaxation_energy_from_ions_beyond_the_cell_eV": 0.26, "states": [{"charge": 0, "net_spin_μB": 1, "structure_in_HSE06": "A 4-fold site of O is empty. A 6-fold site of In is empty. The two empty sites are 2.15 Å apart.", "relaxation_is_a_rough_one_from_an_extended_curve_in": "HSE06 and r²SCAN", "relaxation_energy_eV": {"HSE06": 1.04, "DD-r²SCAN": 1.18, "HISS": 1.27, "r²SCAN": 0.47}, "phonon_energy_meV": {"HSE06": 27, "DD-r²SCAN": 28, "HISS": 28, "r²SCAN": 25}, "Huang_Rhys_factor": {"HSE06": 32.0, "DD-r²SCAN": 36.0, "HISS": 39.0, "r²SCAN": 12.0}}, {"charge": -1, "net_spin_μB": 0, "structure_in_HSE06": "A 4-fold site of O is empty. A 6-fold site of In is empty. The two empty sites are 2.15 Å apart.", "relaxation_energy_eV": {"HSE06": 1.22, "DD-r²SCAN": 1.29, "HISS": 1.37, "r²SCAN": 0.6}, "phonon_energy_meV": {"HSE06": 32, "DD-r²SCAN": 33, "HISS": 33, "r²SCAN": 33}, "Huang_Rhys_factor": {"HSE06": 33.0, "DD-r²SCAN": 35.0, "HISS": 37.0, "r²SCAN": 14.0}}], "electron_capture": {"reaction": "v_In–v_O(0) + e⁻ → v_In–v_O(-1)", "centre": "neutral", "energy_released_eV": {"HSE06": 1.91, "DD-r²SCAN": 2.29, "HISS": 2.35, "r²SCAN": 1.48}, "barrier_on_the_curves_eV": {"HSE06": 0.09}, "Marcus's_barrier_eV": {"HSE06": 0.14, "DD-r²SCAN": 0.23, "HISS": 0.2, "r²SCAN": 0.42}, "emitted_light_eV": {"HSE06": 0.69, "DD-r²SCAN": 1.0, "HISS": 0.98, "r²SCAN": 0.88}, "its_width_at_0_K_eV": {"HSE06": 0.51, "DD-r²SCAN": 0.52, "HISS": 0.53, "r²SCAN": 0.43}, "absorbed_light_that_frees_the_carrier_eV": {"DD-r²SCAN": 3.47, "HISS": 3.61}, "direct_multiphonon_cross_section_at_300_K_cm²": {"HSE06": 3.5e-17, "DD-r²SCAN": 4.2e-18, "HISS": 6.1e-18, "r²SCAN": 2.6e-18}, "its_range_among_the_hybrids_in_decades": 0.9, "in_HSE06": {"coupling_eV_per_u½Å": 0.029, "coupling_taken_at": "v_In–v_O(0)", "Sommerfeld_factor_at_300_K": 1.0, "coefficient_at_300_K_cm³_per_s": 8.2e-10, "cross_section_cm²": {"150 K": 1.5e-17, "450 K": 5.9e-17}, "its_activation_energy_near_300_K_eV": 0.04}}, "hole_capture": {"reaction": "v_In–v_O(-1) + h⁺ → v_In–v_O(0)", "centre": "attractive", "energy_released_eV": {"HSE06": 1.11, "DD-r²SCAN": 1.79, "HISS": 1.7, "r²SCAN": 0.31}, "barrier_rests_on_an_extended_curve_in": "HSE06, DD-r²SCAN, HISS and r²SCAN", "barrier_on_the_curves_eV": {"HSE06": 0.0, "HISS": 0.04, "r²SCAN": 0.02}, "Marcus's_barrier_eV": {"HSE06": 0.0, "DD-r²SCAN": 0.06, "HISS": 0.03, "r²SCAN": 0.02}, "emitted_light_eV": {"DD-r²SCAN": 0.62, "HISS": 0.43}, "its_width_at_0_K_eV": {"DD-r²SCAN": 0.48}, "absorbed_light_that_frees_the_carrier_eV": {"HSE06": 2.33, "DD-r²SCAN": 3.08, "HISS": 3.07, "r²SCAN": 0.91}, "doubts_on_the_cross_section": "A value over 2.1e-14 cm² passes what s-wave scattering allows at 300 K, so it only shows that the capture is very fast.", "direct_multiphonon_cross_section_at_300_K_cm²": {"HSE06": 1.4e-13, "DD-r²SCAN": 1.1e-14, "HISS": 4.7e-14, "r²SCAN": 3.2e-14}, "its_range_among_the_hybrids_in_decades": 1.1, "in_HSE06": {"coupling_eV_per_u½Å": 0.015, "coupling_taken_at": "v_In–v_O(0)", "Sommerfeld_factor_at_300_K": 18.0, "coefficient_at_300_K_cm³_per_s": 1.1e-06, "cross_section_cm²": {"150 K": 3.1e-13, "450 K": 8.1e-14}, "its_activation_energy_near_300_K_eV": -0.03}}, "agreement_between_methods": {"the_level_lies": {"in the gap's lower half": "HSE06, DD-r²SCAN, HISS and r²SCAN"}, "the_lower_barrier_on_the_curves_is": {"the hole's": "HSE06, DD-r²SCAN, HISS and r²SCAN"}, "the_electron's_capture_is": {"inverted": "HSE06, DD-r²SCAN, HISS and r²SCAN"}, "the_hole's_capture_is": {"inverted": "HSE06, DD-r²SCAN and HISS", "not inverted": "r²SCAN"}, "range_of_λ_among_the_hybrids_as_percent_of_its_mean": 16}, "atoms_in_HSE06": {"orbital_that_takes_the_carrier": "By Löwdin's projections at x = 0.5 and one k-point, which can make like atoms differ, it has 81% on O1 (mostly p), and 2% on the half of the atoms that is furthest from the defect.", "bonds_and_near_distances_that_change_most_Å_from_0_to_-1": ["Zn2–O9 2.203 → 2.400", "In3–O1 2.225 → 2.053", "In4–O1 2.219 → 2.048", "Zn2–O1 2.019 → 1.884", "O4–O5 3.636 → 3.731", "O4–O3 4.798 → 4.872", "O8–Ga1 2.166 → 2.094", "O3–O1 3.630 → 3.702", "O7–Ga2 2.147 → 2.079"], "shortest_distances_between_a_vacancy's_neighbours_Å": ["O–O 3.11 → 3.14 (2.86 in the perfect crystal)", "O–O 3.12 → 3.15 (2.86 in the perfect crystal)", "O–O 3.17 → 3.21 (2.95 in the perfect crystal)", "O–O 3.18 → 3.22 (2.95 in the perfect crystal)", "O–O 3.57 → 3.58 (3.30 in the perfect crystal)", "In–In 3.59 → 3.60 (3.30 in the perfect crystal)"], "columns": "atom | place at x = 0, in Å from the defect's middle | move to x = 1, in Å | moments at x = 0 and 1, in μB | Bader charges likewise", "nearest_atoms": ["Zn1 | 0.79 0.46 2.77 | 0.00 -0.01 0.00 | 0.00 0.00 | 1.31 1.31", "In1 | 0.80 2.53 -0.66 | 0.00 0.00 0.01 | 0.00 0.00 | 1.93 1.93", "In2 | 2.59 -0.58 -0.66 | 0.01 0.00 0.00 | 0.00 0.00 | 1.93 1.92", "O1 | -2.62 -1.52 -1.65 | -0.05 -0.03 0.04 | 0.88 0.00 | -0.73 -1.29", "O2 | -0.77 1.61 -1.65 | 0.01 0.01 0.00 | 0.00 0.00 | -1.30 -1.30", "O3 | 1.01 -1.48 -1.67 | 0.02 0.00 -0.01 | 0.00 0.00 | -1.30 -1.30", "O4 | -2.65 0.56 0.67 | -0.04 0.03 0.03 | 0.01 0.00 | -1.31 -1.32", "O5 | -0.84 -2.59 0.66 | 0.01 -0.05 0.03 | 0.01 0.00 | -1.31 -1.32", "O6 | 2.40 1.39 -1.41 | 0.00 0.00 0.00 | 0.00 0.00 | -1.29 -1.29", "In3 | -4.12 -0.44 -0.42 | 0.08 -0.05 -0.09 | 0.01 0.00 | 1.98 1.98", "In4 | -2.44 -3.37 -0.43 | 0.00 0.09 -0.09 | 0.01 0.00 | 1.98 1.98", "Zn2 | -2.43 -1.42 -3.66 | -0.03 -0.02 0.18 | 0.02 0.00 | 1.37 1.35", "O7 | -4.17 -0.52 -3.91 | -0.02 0.01 -0.04 | 0.01 0.00 | -1.33 -1.34", "O8 | -2.53 -3.38 -3.92 | 0.00 -0.02 -0.04 | 0.01 0.00 | -1.33 -1.34", "O9 | -2.54 -1.48 -5.86 | -0.01 -0.01 -0.02 | 0.00 0.00 | -1.34 -1.34", "Ga1 | -2.53 -3.38 -6.08 | 0.00 0.00 0.03 | 0.00 0.00 | 1.99 1.99", "Ga2 | -4.17 -0.50 -6.06 | 0.00 -0.01 0.03 | 0.00 0.00 | 1.99 1.99"]}, "curves_in_HSE06": {"columns": "x | Q in u½Å | the cell's energy in eV above its own minimum, of v_In–v_O(0) | of v_In–v_O(-1). Brackets mark a point that the curve leaves out, as one charge's electrons are changing their state there or before it, and a dash one that wasn't obtained.", "points": ["-1.89 | -5.58 | 2.607 | (6.262)", "-1.38 | -4.07 | 1.397 | 4.563", "-0.89 | -2.63 | 0.593 | 3.064", "-0.42 | -1.24 | 0.136 | 1.834", "0.00 | 0.00 | 0.000 | 0.957", "0.25 | 0.74 | 0.048 | 0.556", "0.50 | 1.47 | 0.194 | 0.256", "0.75 | 2.21 | 0.434 | 0.066", "1.00 | 2.95 | (0.723) | 0.000", "1.37 | 4.03 | (1.091) | 0.156", "1.71 | 5.05 | – | 0.620", "2.05 | 6.05 | – | 1.422", "2.39 | 7.04 | – | 2.626"]}, "host_crystal": {"primitive_cell_Å": ["6.6346 0.0248 0.0275", "-1.6479 2.8543 0.0000", "1.6985 0.9806 8.6074"], "supercell_matrix": [[-2, -3, 1], [0, 3, -1], [-1, -3, -1]], "nearest_image_Å": 13.2, "means_over_directions_in_r²SCAN": {"optical_permittivity": 4.05, "static_permittivity": 11.9, "mean_longitudinal_optical_phonon_meV": 70}, "masses_of_one_band_and_valley_in_HSE06": {"electron": {"density_of_states": 0.25, "harmonic_mean": 0.25}, "hole": {"density_of_states": 2.1, "harmonic_mean": 1.7}}}, "run_times": ["HSE06 relaxation and search for lower electronic states in our DFT code, 3 runs (166 atoms): 20 to 40 s each on one H200.", "HSE06 in our DFT code: both charges' relaxations, the points of both curves, and the searches for lower electronic states (166 atoms): 216 s on one H100.", "HSE06 relaxation of the perfect supercell, and band edges in the primitive cell, in our DFT code (168 atoms): 20 s on one H200.", "HSE06 electron–phonon couplings with the band edges in our DFT code (166 atoms): 155 s on one H200.", "DD-r²SCAN in our DFT code: both charges' relaxations, the points of both curves, and the searches for lower electronic states (166 atoms): 263 s on one H200.", "DD-r²SCAN relaxation of the perfect supercell, and band edges in the primitive cell, in our DFT code (168 atoms): 27 s on one H200.", "HISS in our DFT code: both charges' relaxations, the points of both curves, and the searches for lower electronic states (166 atoms): 250 s on one H200.", "HISS relaxation of the perfect supercell, and band edges in the primitive cell, in our DFT code (168 atoms): 41 s on one H200.", "r²SCAN in our DFT code: both charges' relaxations, the points of both curves, and the searches for lower electronic states (166 atoms): 558 s on 32 vCPUs (AMD EPYC).", "r²SCAN relaxation of the perfect supercell, and band edges in the primitive cell, in our DFT code (168 atoms): 18 s on 32 vCPUs (AMD EPYC)."]}